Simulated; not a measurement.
{"formula": "La2Ni16Ga", "space_group": "R3m", "property": "plasma frequency and Fermi velocity", "method": {"name": "r²SCAN", "program": "The DFT code and BoltzTraP2 26.3.1", "known_error": "In our tests on 28 metals, its plasma frequencies missed the measured ones by 13% in the median and were mostly too high, most of all in the magnets Fe and FeSn, at 1.7 and 2.6 times the measured."}, "notes": ["BoltzTraP2 interpolated the bands from 2128 irreducible k-points. The sums over the Fermi surface are at 300 K, without spin–orbit coupling. The plasma frequency is Drude's, unscreened. All electrons are taken to have one mean free path λ, which isn't calculated. Correlations that make electrons heavier are left out.", "These are the figures of the magnetic order that is given, and can change much with that order.", "The remaining notes are on the crystal's structure and ground state.", "r²SCAN can give a metal moments that are too large, or that the real one lacks, and can choose the wrong order."], "values": {"plasma_frequency_eV": 2.5, "rms_fermi_velocity_1e5_m_per_s": 1.73, "resistivity_times_mean_free_path_1e-16_ohm_m2": 18.3, "lowest_plasma_frequency_eV": 2.29, "highest_plasma_frequency_eV": 2.6, "resistivity_times_mean_free_path_along_best_axis_1e-16_ohm_m2": 17.4, "resistivity_times_mean_free_path_along_worst_axis_1e-16_ohm_m2": 20.5, "spin_polarisation_of_current_percent": 61}, "structure": {"cell": {"a": 8.357, "c": 12.141}, "sites": [["La", "3a", 0, 0, 0], ["La", "3a", 0, 0, 0.3107], ["Ni", "3a", 0, 0, 0.5529], ["Ni", "9b", 0.1635, 0.8365, 0.8285], ["Ni", "9b", 0.1672, 0.8328, 0.485], ["Ni", "9b", 0.1694, 0.8306, 0.1412], ["Ni", "18c", -0.0002, 0.2893, 0.6506], ["Ga", "3a", 0, 0, 0.7444]], "relaxed_in": "r²SCAN", "starting_structure": "a calculated one from the Alexandria database"}, "ground_state": {"method": "r²SCAN", "program": "dft", "energy_above_hull_meV_per_atom": 36, "magnetic_order": "ferromagnetic"}, "notes_on_the_results": {"notes": ["The plasma frequency is 2.60 eV in the ab plane and 2.29 along c, with a root mean square of 2.50.", "The resistivity times λ is 17.4 × 10⁻¹⁶ Ω m² in the ab plane and 20.5 along c, with a harmonic mean of 18.3.", "The mean plasma frequency is 2.24 eV for the majority spin and 1.11 eV for the minority spin, which add in squares. In these sums the two spins have 0.22 and 0.81 states per eV and atom, with root-mean-square velocities of 3.38 and 0.87 × 10⁵ m/s. With one relaxation time, the current's spin polarisation is 61%, in favour of the majority spin."]}, "run_times": {"this_property": ["r²SCAN single point with band energies, 24 runs (19 atoms, 400 k-points, spin-polarised): from 82 s to 5.2 min (both of those: bands at 236 k-points) on 16 vCPUs, summing to 63 min.", "BoltzTraP2, band interpolation and Boltzmann transport, 5 runs (19 atoms): from 6 s (25 bands, 50 irreducible k-points) to 36 s (26 bands, 2,128 irreducible k-points) on 4 vCPUs (Intel Xeon), summing to 64 s.", "Together these used 17 vCPU-hours."]}}